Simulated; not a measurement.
{"formula": "K2Li14Pb3O14", "space_group": "Immm", "property": "band gap under pressure", "method": {"name": "r²SCAN, from cells of slightly less and more volume with the shape and atoms relaxed, at 0 K", "program": "dft", "known_error": "In our tests of r²SCAN on nine mostly stiff crystals without moments, the gap's dE/d ln V was on average 1.0 eV from the measured one and its dE/dP 7 meV per GPa, though a soft crystal's error per GPa can be many times that."}, "notes": ["The slopes leave out spin–orbit coupling, which can change them.", "The remaining notes are on the crystal's structure and ground state.", "The gap in r²SCAN is typically 20 to 30% too narrow, by our tests."], "structure": {"cell": {"a": 7.247, "b": 7.946, "c": 12.783}, "sites": [["K", "4e", 0.2548, 0, 0], ["Li", "4g", 0, 0.3422, 0], ["Li", "8l", 0, 0.3553, 0.2699], ["Li", "16o", 0.2271, 0.3432, 0.1341], ["Pb", "2c", 0.5, 0.5, 0], ["Pb", "4i", 0, 0, 0.2277], ["O", "4f", 0.2044, 0.5, 0], ["O", "8l", 0, 0.1873, 0.3728], ["O", "8l", 0, 0.2162, 0.127], ["O", "8m", 0.292, 0, 0.2494]], "relaxed_in": "r²SCAN", "starting_structure": "a calculated one from the Materials Project"}, "values": {"gap_slope_with_pressure_meV_per_GPa": 60.5, "gap_slope_with_log_volume_eV": -4.69, "least_direct_gap_slope_with_log_volume_eV": -4.55, "hydrostatic_bulk_modulus_GPa": 77.5}, "ground_state": {"method": "r²SCAN", "program": "dft", "energy_above_hull_meV_per_atom": 0, "band_gap_eV": 2.57, "band_gap_with_spin_orbit_eV": 2.57, "magnetic_order": "none"}, "notes_on_the_results": {"notes": ["With 2% less and more volume (steps of 0.02 in ln V), and the shape and atoms relaxed, the pressure changes by +1.61 and −1.49 GPa, which is a bulk modulus of 77.5 GPa. Each 1% of volume changes a by 0.21%, b by 0.43% and c by 0.36%.", "The r²SCAN gap changes by +94 meV when squeezed and by −93 meV when stretched, so dE/d ln V is −4.69 eV and dE/dP is 60.5 meV per GPa.", "The least direct gap changes by +91 meV when squeezed and by −91 meV when stretched, so its dE/d ln V is −4.55 eV and its dE/dP is 58.6 meV per GPa."]}, "run_times": {"this_property": ["r²SCAN relaxation in a fixed cell, 6 runs (33 atoms, 5×5×5 k-mesh): from 15 s (2 steps) to 22 s (5 steps) on 16 vCPUs (AMD EPYC), summing to 1.9 min.", "r²SCAN single point with band energies, 3 runs (33 atoms, 32 k-points): from 8 s (bands at 38 k-points) to 11 s (bands at 25 k-points) on 16 vCPUs (AMD EPYC), summing to 29 s.", "Together these used 37 vCPU-minutes."]}}